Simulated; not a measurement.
{"formula": "ErSi", "space_group": "Cmcm", "property": "relaxed structure and ground state", "method": {"name": "rVV10", "program": "VASP 6.6.1", "in_general": "The crystal is relaxed with density functional theory in VASP, a plane-wave PAW code, using rVV10, a nonlocal van der Waals functional, with spin. DFT starts from a learned potential's guess (PET-MAD or PET-OMat) where that lies near the starting structure, and from the starting structure too where the guess goes far. A few collinear magnetic orders are tried wherever a moment survives, and the relaxation keeps the starting symmetry unless such an order lowers it. All this is at 0 K, for perfectly ordered crystals, without zero-point energy, spin–orbit coupling or a Hubbard U. VASP gives the energies, forces and stresses, and our own optimiser moves the atoms and the cell, with the stress corrected for the finite cutoff.", "caveats": ["Holding 4f in the core can leave false steps in formation energy against La and Lu, which keep it in the valence. We haven't measured them in rVV10. A frozen 4f shell overstates the lanthanides' contraction. In our r²SCAN tests against measured cells, insulators' volumes were typically 2% too large with Pr or Nd and 1 to 2% too small with Dy to Tm, against 0.5% too large with Y, La or Lu.", "Our PAW files hold the 4f electrons of Er in the core, as those of a trivalent ion, so its 4f moments and levels are left out unless a method treats that shell by name."]}, "notes": ["Er is calculated as trivalent, with its 4f electrons held in the core, so their moment and levels are left out.", "Holding 4f in the core can leave false steps in formation energy against La and Lu, which keep it in the valence. We haven't measured them in rVV10. A frozen 4f shell overstates the lanthanides' contraction. In our r²SCAN tests against measured cells, insulators' volumes were typically 2% too large with Pr or Nd and 1 to 2% too small with Dy to Tm, against 0.5% too large with Y, La or Lu."], "values": {"volume_Å3_per_atom": 21.2, "density_g_per_cm3": 7.65, "formation_energy_eV_per_atom": -0.725, "band_gap_eV": 0.0, "magnetic_order_without_4f_moments": "none"}, "structure": {"cell": {"a": 4.248, "b": 10.465, "c": 3.814}, "sites": [["Er", "4c", 0, 0.1406, 0.25], ["Si", "4c", 0, 0.4223, 0.25]], "relaxed_in": "rVV10", "starting_structure": "a measured one from the Crystallography Open Database", "before_relaxation": {"space_group": "Cmcm", "cell": {"a": 4.195, "b": 10.353, "c": 3.779}, "sites": [["Er", "4c", 0, 0.142, 0.25], ["Si", "4c", 0, 0.413, 0.25]]}}, "measured": ["Measured at an unlisted temperature: a = 4.195 Å, b = 10.353 Å and c = 3.779 Å (Thuéry et al., Journal of Magnetism and Magnetic Materials 109, 197, 1992; COD 1528129). The relaxed volume is 3.3% larger. In the measured cell, the relaxed fractional coordinates put every atom within 0.10 Å of its measured place."], "notes_on_the_results": {"notes": ["Relaxed ErSi: space group Cmcm, 4 atoms in the primitive cell, 21.20 Å³ per atom, 7.65 g/cm³", "Neighbours: Er has 7 Si (4 at 2.93, 1 at 2.95 and 2 at 3.12 Å) and 6 Er (2 at 3.51 and 4 at 3.66 Å). Si has 2 Si at 2.51 Å (99° apart) and 7 Er (4 at 2.93, 1 at 2.95 and 2 at 3.12 Å).", "Formation energy: −0.725 eV per atom, from hcp Er (space group P6_3/mmc) and Si (space group Fd-3m).", "Magnetism: no moments. No lower state came from starting with parallel spins. Er's 4f moment is left out, since its 4f electrons are held in the core.", "Band gap (rVV10): none, so it is a metal. The density of states at the Fermi level, averaged over about 0.1 eV, is 0.49 per eV per atom."]}, "run_times": {"this_calculation": ["VASP, rVV10 single point, 3 runs (4 atoms, light settings): from 14 s (270 k-points) to 28 s (270 k-points, spin-polarised) on 16 vCPUs (AMD EPYC), summing to 62 s.", "The learned potential PET-OMat, finite-difference Hessian to precondition DFT's relaxation, 2 runs (4 atoms): 11 s each on 4 vCPUs (AMD EPYC).", "VASP, rVV10 relaxation, 2 runs (4 atoms, 3 steps): 96 s (216 k-points) and 1.8 min (1,408 k-points) on 16 vCPUs (AMD EPYC).", "VASP, rVV10 single point with band energies (4 atoms, 480 k-points, bands at 238 k-points): 59 s on 16 vCPUs (AMD EPYC).", "Together these used 88 vCPU-minutes."]}}